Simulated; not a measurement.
{"formula": "Hf4GeSb7", "space_group": "Pm", "property": "Mössbauer parameters", "of": {"nucleus": "121Sb"}, "method": {"name": "r²SCAN", "program": "dft", "known_error": "In our tests its isomer shifts missed 16 measured ones by 0.5 mm/s on average, and its quadrupole couplings missed 83 measured ones of various elements, three of them Sb's, by 10% in the median."}, "notes": ["The parameters are for atoms at rest. Velocities are for the γ ray of 37.13 keV. The coupling is eQVzz, for the ground level's tabulated quadrupole moment Q of −543 mb (Stone, IAEA, INDC(NDS)-0833, 2021). A site's number counts its element's sites in the structure's order.", "The isomer shift is against InSb, from the density at the nucleus by a straight line that is fitted to the measured shifts of 16 sites. In our tests that line put InSb itself at +0.47 mm/s, and not at zero. How well it ranks similar crystals hasn't been tested.", "Spin–orbit coupling is left out, which can move the gradients at and beside Hf and Sb. In our tests it moved some heavy elements' by next to nothing, and Bi's in Bi₂Se₃ by over half."], "structure": {"cell": {"a": 7.325, "b": 3.961, "c": 9.549, "beta": 90.43}, "sites": [["Hf", "1a", 0, 0, 0], ["Hf", "1a", 0.4926, 0, 0.172], ["Hf", "1b", 0.0173, 0.5, 0.5059], ["Hf", "1b", 0.5182, 0.5, 0.684], ["Ge", "1a", 0.3903, 0, 0.8864], ["Sb", "1a", 0.3247, 0, 0.4922], ["Sb", "1a", 0.8296, 0, 0.6967], ["Sb", "1a", 0.8869, 0, 0.2941], ["Sb", "1b", 0.1467, 0.5, 0.8016], ["Sb", "1b", 0.1879, 0.5, 0.19], ["Sb", "1b", 0.6228, 0.5, 0.3864], ["Sb", "1b", 0.6788, 0.5, 0.9825]], "relaxed_in": "r²SCAN", "starting_structure": "a calculated one from the Materials Project"}, "values": {"sites": {"Sb1": {"isomer_shift_mm_per_s": 0.41, "quadrupole_coupling_mm_per_s": -5.87, "Vzz_1e21_V_per_m2": 13.4, "asymmetry": 0.3, "Vzz_axis": "at 57° to its shortest bond (to Hf)"}, "Sb2": {"isomer_shift_mm_per_s": 0.53, "quadrupole_coupling_mm_per_s": -3.17, "Vzz_1e21_V_per_m2": 7.22, "asymmetry": 0.41, "Vzz_axis": "at 49° to its shortest bond (to Hf)"}, "Sb3": {"isomer_shift_mm_per_s": -0.43, "quadrupole_coupling_mm_per_s": 13.2, "Vzz_1e21_V_per_m2": -30.1, "asymmetry": 0.2, "Vzz_axis": "at 86° to its shortest bond (to Sb)"}, "Sb4": {"isomer_shift_mm_per_s": 0.27, "quadrupole_coupling_mm_per_s": 10.37, "Vzz_1e21_V_per_m2": -23.6, "asymmetry": 0.16, "Vzz_axis": "at 89° to its shortest bond (to Ge)"}, "Sb5": {"isomer_shift_mm_per_s": 0.48, "quadrupole_coupling_mm_per_s": -5.91, "Vzz_1e21_V_per_m2": 13.5, "asymmetry": 0.2, "Vzz_axis": "at 56° to its shortest bond (to Hf)"}, "Sb6": {"isomer_shift_mm_per_s": -0.53, "quadrupole_coupling_mm_per_s": 13.4, "Vzz_1e21_V_per_m2": -30.6, "asymmetry": 0.21, "Vzz_axis": "at 87° to its shortest bond (to Sb)"}, "Sb7": {"isomer_shift_mm_per_s": 0.69, "quadrupole_coupling_mm_per_s": 3.11, "Vzz_1e21_V_per_m2": -7.09, "asymmetry": 0.59, "Vzz_axis": "at 43° to its shortest bond (to Hf)"}}, "mean_isomer_shift_mm_per_s": 0.2}, "ground_state": {"method": "r²SCAN", "program": "dft", "energy_above_hull_meV_per_atom": 6, "magnetic_order": "none"}, "notes_on_the_results": {"notes": ["By Löwdin's projections, Sb3's valence shell holds 1.59 s and 3.34 p electrons, of which the p orbital along the axis of Vzz holds 1.31 electrons, and the two across it 1.01 each on average; Sb4's valence shell holds 1.53 s and 3.34 p electrons, of which the p orbital along the axis of Vzz holds 1.28 electrons, and the two across it 1.03 each on average; Sb6's valence shell holds 1.60 s and 3.33 p electrons, of which the p orbital along the axis of Vzz holds 1.31 electrons, and the two across it 1.01 each on average. These counts move charge from anions to cations, so they compare only between sites with like neighbours, and to about 0.03 electron. In our tests such counts followed large changes of a gradient, but not always those of about 10%. In a few test crystals an s electron was worth about −19 mm/s of shift, and a p electron +1."]}, "run_times": {"this_property": ["r²SCAN single point with electric field gradients, 2 runs (12 atoms): 33 s (320 k-points) and 67 s (700 k-points) on 16 vCPUs (AMD EPYC).", "r²SCAN single point (12 atoms, 320 k-points): 51 s on 16 vCPUs (AMD EPYC).", "Together these used 40 vCPU-minutes."]}}